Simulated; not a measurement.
{"formula": "Ti", "space_group": "Cmcm", "property": "electron–phonon coupling and superconductivity", "method": {"name": "An attempt at harmonic phonons and their coupling to the electrons by linear response in r²SCAN, without spin–orbit coupling, and then at the isotropic Eliashberg equations, with an assumed μ* of 0.13, the conventional value (arXiv:cond-mat/9604124), which we take at the phonons' root mean square energy", "program": "dft", "known_error": "In our tests on 39 superconductors it gave 0.3 to 5.5 times the measured transition temperature, and typically 1.3 times, on 20 its λ was typically 1.5 times the value inferred from experiment, and a few metals that hardly superconduct, or don't, got transitions of up to 12 K."}, "notes": ["Spin fluctuations are left out, and if they are strong here they would lower the transition, or remove it."], "caution": "Some of these results are doubtful; see the notes after them.", "values": {"electron_phonon_coupling_lambda": null, "superconducting_temperature_K": null}, "structure": {"cell": {"a": 2.811, "b": 10.767, "c": 4.56}, "sites": [["Ti", "4c", 0, 0.0631, 0.25], ["Ti", "4c", 0, 0.3178, 0.25]], "relaxed_in": "r²SCAN", "starting_structure": "a calculated one from the Alexandria database"}, "ground_state": {"method": "r²SCAN", "program": "dft", "energy_above_hull_meV_per_atom": 29, "magnetic_order": "ferrimagnetic"}, "notes_on_the_results": {"notes": ["No value is given. The ground state has moments, which a run in PBEsol didn't keep, and this calculation is of the crystal without them.", "The run's numbers follow all the same. They may be far off.", "The DFT code relaxed the crystal again in r²SCAN, where its volume is 0.8% smaller. Linear response gave its harmonic phonons and their coupling to the electrons, on a mesh that stands for a supercell 14 Å wide. The electrons' smearing of 0.4 eV, with which the phonons were calculated, can hide a weak charge-density wave. For the sums over the Fermi surface, the phonons and their coupling were interpolated onto a much denser mesh.", "Coupling: λ = 0.84, with 1.15 states per eV per atom at r²SCAN's Fermi level. The phonons that couple have a logarithmic mean of 19.2 meV and a root mean square of 20.9 meV, so λ⟨ω²⟩ = 368 meV². That product goes inversely as the mass of the atoms that move, so it weighs light atoms most, and compares the strength of scattering only between crystals of like masses. The highest phonon is 38.6 meV.", "Phonons under 19.0 meV give half of λ. By wavevector, the 37% of the zone that couples most strongly gives half. The three lowest of the 12 branches give 33%.", "Transition: the isotropic Eliashberg equations give 9.2 K with an assumed repulsion of μ* = 0.13 at the phonons' root mean square energy, 11.5 K with 0.10 and 7.1 K with 0.16. McMillan's formula gives 9.4 K, and Allen and Dynes's 9.8 K.", "The anisotropic equations, which let the gap vary over the Fermi surface as it can in a clean crystal, and follow the density of states away from the Fermi level, give 10.4 K. At a quarter of that temperature, the middle 90% of the states at the Fermi level have gaps of 1.17 to 2.17 meV, a spread of 64% of their mean.", "The coupling makes the electrons 1 + λ = 1.84 times as heavy, and with that their heat capacity over the temperature is γ = 5.00 mJ/(mol K²) per formula unit. The bands alone give a plasma energy of E = 3.1 eV and a Fermi speed of v = 0.24 × 10⁶ m/s, in the mean over directions. Without defects, the London penetration depth is then ħc√(1 + λ)/E = 85 nm. Mitrović's fit gives a superconducting gap of Δ = 1.47 meV for the isotropic transition, and so a coherence length of ħv/(πΔ(1 + λ)) = 18.3 nm.", "With an eighth of the points on the mesh for the Fermi surface, λ comes out within 1%, and the transition within 0.1 K. The full mesh's density of states is within 3% of the converged one. The phonons' own mesh wasn't refined. At q = (0, 0, 0.5), q = (0, 1, 0.5) and q = (0.5, 0.5, 0.5) in the reciprocal axes of the cell that is given, where a distortion would double the primitive cell, the phonons are merely interpolated, so an instability there could be missed.", "The remaining notes are on the crystal's structure and ground state.", "The crystal lies 29 meV per atom above another structure of this formula, one from the Materials Project in space group P6/mmm.", "DFT often gives a metal weak moments that the real one lacks, so this one's may not be real."]}, "run_times": {"this_property": ["r²SCAN single point (4 atoms, 160 k-points): 5 s on 4 vCPUs (Intel Xeon).", "r²SCAN relaxation (4 atoms, 600 k-points, 7 steps): 27 s on 4 vCPUs (Intel Xeon).", "r²SCAN relaxation (4 atoms, 3,072 k-points, 5 steps): 12 s on 16 vCPUs (Intel Xeon).", "r²SCAN DFPT electron–phonon coupling with its ground state, Boltzmann resistivity and Eliashberg equations (4 atoms, 288 k-points, 36-point q-mesh, 7,776-point fine k- and q-mesh): 21 min on 16 vCPUs (Intel Xeon).", "Together these used 5.8 vCPU-hours."]}}